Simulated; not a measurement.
{"what": "The least recoil energy that knocks SiH off a surface, as in sputtering and in the ion step of plasma atomic layer etching", "surface": "Si(110), with one H on each top Si atom", "kick": "It's given to the group SiH, led by its Si, 50° from the outward normal, towards one azimuth that was drawn at random from those with no atom straight ahead.", "series": "Other records change the material, its ending, the modifier, its coverage, the kicked atoms or the angle.", "method": "Born–Oppenheimer molecular dynamics in plane-wave PAW DFT, with r²SCAN in VASP, a cutoff of 400 eV and no dipole correction. It has a shifted 2×2 mesh, Gaussian smearing of 0.08 eV, whose free energy it follows, and the PAW files H and Si.", "search": "The kicked atoms are given one common velocity, and the rest start still, at 0 K. Velocity Verlet moves them on VASP's forces, with no thermostat and a time step that keeps each move under about 0.1 Å. As bonds stretch, the electrons are solved again from spin-polarised starts, and a lower state is taken. A trial near the threshold then goes back to about where that state became the lower. The energy that it still gains is added to the outward motion of the kicked atoms and their ligands. A trial ends once the leading atom has turned back, or has come clear, with whatever it carries, by 2.5 Å more than the covalent radii's sum and at least 4 Å, or by 0.8 Å less once it's over the whole slab and pulled by under 0.2 eV/Å. One that does neither in 1.6 ps or 700 steps, or that nears the slab's next image, counts as not leaving. One that is clear counts as leaving if it has energy to spare. That is its kinetic energy along the normal, less the binding that remains and the numerical drift of the total energy, of which a hot molecule, or one with atoms that weren't kicked, is charged only its rise's share. The binding comes from the slab and the fragment calculated apart, each neutral and as it stands. Kicks are tried until one that takes it off and one that doesn't lie within 6%. That assumes that a stronger kick never does less, which can fail where the atom runs into others or can take them with it. Where that seemed likely, a weaker kick was tried too.", "limits": "This is one site and one direction, and counts only the first flight. What leaves is taken to be neutral, and the electrons stay in their lowest state that was found. Their total spin is free to change, which a real flight may be too quick for, and would then cost more. There are no vibrations, which would spread the threshold, and no spin–orbit coupling, which would lower it for a heavy open-shell atom. It isn't the ion energy at which sputtering begins, since an ion passes on only part of its energy, and that has to be turned outwards.", "check_against_measurements": "Three thresholds in r²SCAN were checked against electron-beam damage. A threshold's largest part is the energy to free an atom, which was checked by 24 elements' cohesive energies, without zero-point or spin–orbit terms. In r²SCAN those are a mean of 0.36 eV (6%) off, and the differences between elements 0.51 eV (25%), of which 94% have the right sign. The three thresholds meet the marks that were set beforehand, but those differences miss theirs, of 20%, so a comparison between elemental solids is rough. Si's own cohesive energy is 4.67 eV, 0.2% over its sublimation enthalpy at 298 K (CODATA, 1989). Its bonds to other elements weren't checked.", "slab": "H₂₄Si₆₀, over 125 Å². The slab was cut from the bulk crystal, with 5 atomic layers and an H-capped back. The lowest layer and its H are held. Its lattice is r²SCAN+rVV10's, from our DFT code. Its free atoms were relaxed in r²SCAN in VASP, to a largest force of 0.02 eV/Å.", "threshold_in_r²SCAN": {"eV": 12.1, "between_eV": [11.98, 12.64], "found": "where the spare energy vanishes, by interpolation", "the_Si_leaves_just_above_it_as": "SiH", "ratio_to_the_frozen_removal_energy": 1.66, "note": "After a kick of 11.98 eV, SiH comes clear, but too slowly along the normal to get away. It then still has 2.0 eV of sideways motion, and wasn't followed further, so it might bounce off, and a kick under this threshold remove it in the end."}, "the_kicked_atoms": {"about": "In r²SCAN, before the kick. Bonds are judged by distance, up to 1.25 times the covalent radii's sum, but none is counted between a compound's cations, and only one for an H on a non-metal. Bader's charges scatter by about 0.1 e between like atoms, and divide a bond between the host's own atoms unreliably.", "kicked_mass_Da": 29.1, "depth_of_the_Si_under_the_highest_atom_Å": 1.22, "bonds_to_the_rest_Å": {"Si–Si": [2.34, 2.34, 2.35]}, "bonds_within_the_group_Å": {"Si–H": [1.49]}, "in_the_way": "Going straight, a kicked Si would pass 1.79 Å from Si 57. They're 2.34 Å apart at rest, and their covalent radii sum to 2.22. So it probably has to squeeze past, and the threshold may not be a measure of its bonds alone.", "Bader_charges_e": {"the_kicked_Si": 0.54, "the_whole_group": -0.07, "mean_of_the_atoms_that_hold_it": {"Si": 0.49}}, "the_slab's_gap_on_these_k_points_eV": 2.1}, "frozen_removal_energy": {"about": "The energy to take the kicked atoms far away with every atom frozen, theirs and the slab's, as single points on the r²SCAN structure. The slab and the free atoms are each neutral, and each the lowest that a few starting spins led to. The other methods start from r²SCAN's electronic states, and only rVV10 has long-range dispersion. Nothing relaxes, so it's more than a desorption energy.", "eV": {"r²SCAN": 7.3, "r²SCAN+rVV10": 7.47, "PBEsol": 7.33, "RPBE": 6.56, "HSE06": 7.37}, "the_methods": "agree that it costs energy", "spread_eV": 0.91, "spread_%_of_r²SCAN's": 12.5, "moments_in_r²SCAN_μB": {"free SiH": 1, "the slab that is left": 1.0}}, "trials_in_r²SCAN": [{"kick_eV": 11.98, "outcome": "SiH comes clear, but would fall back", "after_fs": 244, "steps_calculated": 205, "highest_rise_of_the_group's_centre_Å": 3.85, "kinetic_energy_along_the_normal_eV": 0.0, "binding_that_remains_eV": 0.07, "spare_eV": -0.06, "gained_by_changes_of_spin_state_eV": 0.01, "drift_of_the_total_energy_%_of_the_kick": -0.2}, {"kick_eV": 12.64, "outcome": "SiH leaves", "after_fs": 180, "steps_calculated": 173, "highest_rise_of_the_group's_centre_Å": 4.83, "kinetic_energy_along_the_normal_eV": 0.27, "binding_that_remains_eV": 0.04, "spare_eV": 0.23, "gained_by_changes_of_spin_state_eV": 0.04, "drift_of_the_total_energy_%_of_the_kick": 0.1}, {"kick_eV": 16.37, "outcome": "SiH leaves", "after_fs": 89, "steps_calculated": 95, "highest_rise_of_the_group's_centre_Å": 4.48, "kinetic_energy_along_the_normal_eV": 2.53, "binding_that_remains_eV": 0.1, "spare_eV": 2.44, "gained_by_changes_of_spin_state_eV": 0.1, "drift_of_the_total_energy_%_of_the_kick": 0.0}], "the_slowest_flight_that_left": {"about": "In r²SCAN, after the kick of 12.64 eV. The rise, the kinetic energy and the pull are along the normal, for the centre of mass of the kicked atoms with any ligands that hung on them, less any that have broken away. Their moment is that within the PAW spheres, which hold only part of it.", "columns": ["fs", "rise_Å", "kinetic_energy_eV", "the_cell's_potential_energy_eV", "pull_back_eV_per_Å", "moment_μB"], "rows": [[8.91, 0.51, 4.57, 2.8, 1.33, 0.0], [18.6, 1.03, 3.91, 4.78, 2.03, 0.0], [28.6, 1.5, 3.01, 6.0, 1.56, 0.02], [40.76, 2.01, 2.29, 6.33, 1.3, 0.0], [54.9, 2.52, 1.7, 7.29, 0.99, 0.0], [70.25, 3.0, 1.22, 7.75, 1.1, 0.2], [91.21, 3.51, 0.59, 7.14, 1.01, 0.22], [120.83, 4.01, 0.35, 7.48, 0.25, 0.28], [155.54, 4.5, 0.29, 8.03, 0.02, 0.28]], "hardest_pull_eV_per_Å": 2.39, "at_a_rise_of_Å": 1.13, "as_SiH_comes_clear": {"angle_from_the_normal_deg": 71, "kinetic_energy_of_its_sideways_motion_eV": 2.37, "kinetic_energy_of_its_rotation_and_vibration_eV": 0.2, "kinetic_energy_of_the_slab_eV": 1.65, "largest_move_of_an_atom_of_the_slab_Å": 2.03}}, "tests_of_the_method": {"The frozen removal energy in r²SCAN on a Γ-centred 3×3 mesh": {"eV": 7.29, "difference_eV": -0.01, "difference_%": -0.2}}, "structure": {"about": "In Å, with atoms counted from 0.", "cell": [[11.531, 0.0, 0.0], [0.0, 10.872, 0.0], [0.0, 0.0, 24.1]], "symbols": ["Si", "Si", "Si", "Si", "Si", "Si", "Si", "Si", "Si", "Si", "Si", "Si", "Si", "Si", "Si", "Si", "Si", "Si", "Si", "Si", "Si", "Si", "Si", "Si", "Si", "Si", "Si", "Si", "Si", "Si", "Si", "Si", "Si", "Si", "Si", "Si", "Si", "Si", "Si", "Si", "Si", "Si", "Si", "Si", "Si", "Si", "Si", "Si", "Si", "Si", "Si", "Si", "Si", "Si", "Si", "Si", "Si", "Si", "Si", "Si", "H", "H", "H", "H", "H", "H", "H", "H", "H", "H", "H", "H", "H", "H", "H", "H", "H", "H", "H", "H", "H", "H", "H", "H"], "positions": [[9.609, 4.077, 3.214], [9.609, 9.513, 3.214], [1.922, 4.077, 3.214], [1.922, 9.513, 3.214], [5.766, 4.077, 3.214], [5.766, 9.513, 3.214], [7.687, 0.0, 3.214], [7.687, 5.436, 3.214], [0.0, 0.0, 3.214], [0.0, 5.436, 3.214], [3.844, 0.0, 3.214], [3.844, 5.436, 3.214], [0.001, 6.794, 5.128], [0.0, 1.359, 5.127], [3.844, 6.794, 5.128], [3.844, 1.359, 5.128], [7.688, 6.794, 5.128], [7.688, 1.359, 5.128], [9.609, 2.718, 5.128], [9.609, 8.153, 5.128], [1.922, 2.717, 5.128], [1.923, 8.153, 5.128], [5.766, 2.718, 5.128], [5.766, 8.153, 5.128], [1.923, 9.512, 7.046], [1.923, 4.076, 7.047], [5.767, 9.512, 7.047], [5.766, 4.077, 7.047], [9.61, 9.513, 7.047], [9.61, 4.076, 7.048], [0.001, 5.435, 7.048], [0.001, -0.001, 7.044], [3.844, 5.435, 7.048], [3.844, -0.001, 7.047], [7.688, 5.435, 7.048], [7.689, 0.0, 7.048], [3.846, 1.358, 8.967], [3.844, 6.794, 8.967], [7.689, 1.359, 8.968], [7.689, 6.794, 8.968], [0.002, 1.357, 8.964], [0.001, 6.795, 8.968], [1.923, 8.155, 8.966], [1.924, 2.716, 8.966], [5.766, 8.153, 8.967], [5.767, 2.718, 8.967], [9.61, 8.154, 8.967], [9.612, 2.717, 8.968], [5.766, 4.085, 10.877], [5.766, 9.521, 10.877], [9.611, 4.085, 10.879], [9.61, 9.522, 10.879], [1.924, 4.083, 10.876], [1.923, 9.522, 10.877], [3.845, 10.863, 10.878], [3.845, 5.427, 10.878], [7.688, 10.863, 10.879], [7.689, 5.426, 10.879], [0.001, 10.864, 10.876], [0.003, 5.427, 10.878], [9.609, 3.203, 2.0], [9.609, 8.639, 2.0], [1.922, 3.203, 2.0], [1.922, 8.639, 2.0], [5.766, 3.203, 2.0], [5.766, 8.639, 2.0], [7.687, 0.874, 2.0], [7.687, 6.31, 2.0], [0.0, 0.874, 2.0], [0.0, 6.31, 2.0], [3.844, 0.874, 2.0], [3.844, 6.31, 2.0], [5.766, 3.211, 12.088], [5.766, 8.648, 12.089], [9.612, 3.214, 12.092], [9.613, 8.65, 12.092], [1.924, 3.212, 12.089], [1.923, 8.648, 12.088], [3.846, 0.864, 12.091], [3.841, 6.298, 12.091], [7.686, 0.863, 12.092], [7.69, 6.296, 12.093], [0.001, 0.872, 12.083], [0.005, 6.297, 12.092]], "held_atoms": [0, 1, 2, 3, 4, 5, 6, 7, 8, 9, 10, 11, 60, 61, 62, 63, 64, 65, 66, 67, 68, 69, 70, 71], "kicked_atoms": [48, 72], "direction_of_the_kick": [0.765, 0.029, 0.643], "moves_of_over_0.2_Å_by_the_end_of_the_trial_at_12.64_eV": {"Si 26": [0.18, 0.03, 0.13], "Si 27": [0.04, 0.12, -0.21], "Si 35": [0.11, 0.19, 0.24], "Si 36": [-0.11, -0.17, -0.09], "Si 37": [0.28, -0.2, 0.0], "Si 38": [-0.01, 0.3, 0.21], "Si 39": [0.19, -0.02, 0.35], "Si 41": [0.25, 0.01, 0.13], "Si 42": [0.32, -0.13, 0.09], "Si 44": [0.17, -0.02, 0.14], "Si 45": [-0.24, 0.07, -0.24], "Si 46": [0.25, 0.12, 0.17], "Si 47": [0.07, 0.22, 0.29], "Si 48": [7.44, -0.24, 4.91], "Si 50": [0.45, 0.13, 0.4], "Si 51": [0.05, 0.21, 0.08], "Si 52": [0.44, -0.11, -0.17], "Si 55": [0.75, -0.68, -0.58], "Si 56": [0.02, 0.17, 0.15], "Si 57": [0.23, -0.3, 0.16], "Si 59": [0.51, 0.0, 0.17], "H 72": [6.5, -0.11, 2.73], "H 73": [0.12, 0.11, 0.14], "H 74": [0.67, -0.08, 0.19], "H 76": [0.57, 0.04, -0.08], "H 79": [1.33, -1.49, -0.37], "H 80": [-0.01, 0.04, 0.23], "H 81": [-0.46, -0.65, 0.16], "H 82": [0.23, 0.11, 0.01], "H 83": [0.71, 0.03, 0.13]}}, "run_times": ["r²SCAN relaxation in VASP (84 atoms): 414 s on 32 vCPUs (AMD EPYC).", "single point in VASP (r²SCAN), 7 runs (82 to 84 atoms): 140 to 965 s each on 32 vCPUs (AMD EPYC).", "single points of a free atom or molecule in VASP, in several spin states (r²SCAN), 4 runs (2 atoms): 34 to 58 s each on 16 vCPUs (AMD EPYC, Intel Xeon).", "a leg of a r²SCAN trajectory in VASP, 8 runs (84 atoms): 2,029 to 4,632 s each on 32 vCPUs (AMD EPYC, Intel Xeon).", "single points in VASP (r²SCAN, r²SCAN+rVV10, PBEsol, RPBE), 2 runs (82 to 84 atoms): 130 to 387 s each on 32 vCPUs (AMD EPYC, Intel Xeon).", "single points of a free atom or molecule in VASP, in several spin states (r²SCAN, r²SCAN+rVV10, PBEsol, RPBE) (2 atoms): 69 s on 16 vCPUs (AMD EPYC).", "r²SCAN single point in VASP, with Bader's charges by critic2 (84 atoms): 104 s on 32 vCPUs (AMD EPYC).", "single points in VASP (r²SCAN, HSE06), 2 runs (82 to 84 atoms): 703 to 1,198 s each on 32 vCPUs (AMD EPYC, Intel Xeon).", "single points of a free atom or molecule in VASP, in several spin states (r²SCAN, HSE06) (2 atoms): 117 s on 16 vCPUs (AMD EPYC)."]}